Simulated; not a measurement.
{"formula": "Sb2AsSe2", "space_group": "C2/m", "property": "relaxed structure and formation energy", "method": {"name": "r²SCAN+rVV10", "program": "dft", "known_error": "On layered crystals in our tests, it missed measured formation enthalpies by 0.08 eV per atom and volumes by 1.9% on average. Its competing phases and elements may have used any of our builds. Put on one zero, their energies agreed within 0.13 meV per atom in nine of ten, but about one magnetic run in fifty ended in another state."}, "notes": ["A learned potential took the relaxation's first steps, and DFT finished it. No distortion of lower symmetry was looked for, except any that an order of spins or orbitals brings, so the crystal may be unstable against one.", "The values with spin–orbit coupling rest on a further run, with no atom moved. All the others leave it out.", "The hull is built from a list of measured and predicted phases of these elements, in the same method. Most of those were relaxed by a learned potential and then loosely by DFT, which in a few left the potential's cell as it was.", "A label such as Sb1 counts that element's sites, in the structure's order.", "The formation energy is relative to rhombohedral Sb, grey As and trigonal Se.", "Our list of phases has no other structure of this formula, so none was compared."], "caution": "Some of these results are doubtful; see the notes after them.", "values": {"formation_energy_eV_per_atom": -0.2, "energy_above_hull_meV_per_atom": 0, "cohesive_energy_eV_per_atom": 3.01, "band_gap_eV": 0.11, "gap_is_direct": false, "least_direct_gap_eV": 0.31, "density_g_per_cm3": 5.95, "volume_Å3_per_atom": 26.6, "magnetic_order": "none", "formation_energy_with_spin_orbit_eV_per_atom": -0.194, "band_gap_with_spin_orbit_eV": 0.1, "least_direct_gap_with_spin_orbit_eV": 0.3, "dimensions_of_bonding": 2, "is_polar": false, "nearest_neighbours_Å": {"As–As": 2.44, "Sb–Se": 2.57}, "neighbours": {"Sb1": "5 Se (1 at 2.57, 2 at 2.84 and 2 at 2.94 Å) [SbSe₅ square pyramid]", "Sb2": "1 Se at 2.62 Å and 2 As at 2.71 Å [SbSeAs₂ trigonal pyramid]", "As": "1 As at 2.44 Å and 2 Sb at 2.71 Å", "Se1": "3 Sb (1 at 2.57 and 2 at 2.94 Å)", "Se2": "3 Sb (1 at 2.62 and 2 at 2.84 Å)"}, "shortest_distances_of_other_pairs_Å": {"Sb–Sb": 3.88}, "lowest_mixture_of_other_formulas": [{"formula": "Sb2Se3", "space_group": "Pnma", "share_of_atoms": 0.667, "formation_energy_eV_per_atom": -0.289, "structure_is_from": "the Materials Project"}, {"formula": "SbAs", "space_group": "R3m", "share_of_atoms": 0.267, "formation_energy_eV_per_atom": -0.011, "structure_is_from": "the Materials Project"}, {"formula": "As", "share_of_atoms": 0.067}], "energy_above_that_mixture_meV_per_atom": -4}, "structure": {"cell": {"a": 11.144, "b": 4.035, "c": 12.978, "beta": 114.29}, "sites": [["Sb", "4i", 0.0875, 0, 0.3982], ["Sb", "4i", 0.288, 0, 0.837], ["As", "4i", 0.1145, 0, 0.0117], ["Se", "4i", 0.328, 0, 0.4207], ["Se", "4i", 0.4805, 0, 0.77]], "relaxed_in": "r²SCAN+rVV10", "before_relaxation": {"source": "a calculated one, made by putting other elements into a structure from the Materials Project or the Crystallography Open Database and relaxing it with the learned potential PET-OMat", "space_group": "C2/m", "cell": {"a": 11.327, "b": 4.115, "c": 12.945, "beta": 114.04}, "sites": [["Sb", "4i", 0.0911, 0, 0.3979], ["Sb", "4i", 0.2874, 0, 0.837], ["As", "4i", 0.1147, 0, 0.0099], ["Se", "4i", 0.3305, 0, 0.4206], ["Se", "4i", 0.4817, 0, 0.7717]]}}, "notes_on_the_results": {"notes": ["With a gap as narrow as this crystal's, r²SCAN+rVV10 can put the wrong valley lowest, as it does in Ge.", "Through its 5 Se, Sb1 shares edges with 4 Sb, and corners with 2 Sb (Sb–Se–Sb 105°). Through its 2 As and 1 Se, Sb2 shares corners with 4 Sb (Sb–As/Se–Sb 96 to 105°).", "The strongest bonds, judged by their lengths, form layers, and the shortest contact between those is Se–Se at 3.53 Å.", "The relaxed crystal is itself among the listed phases, one from our own calculations.", "No moments survive from a start with parallel spins.", "The band gap is indirect, from the zone-boundary point k = (1, 0, 0) to the zone-boundary point k = (1, 0, −0.5). At their nearest, the two edges' k-points lie 0.27 Å⁻¹ apart. The least direct gap lies at a point near k = (0.95, 0.01, −0.87). Here k is in the reciprocal axes of the conventional cell.", "Spin–orbit coupling changes the gap by at most a third, and on average narrows the direct gaps by under a third of the least one, so the bands are taken not to be inverted by it.", "In r²SCAN+rVV10, a gap as narrow as this crystal's is often half the real one, or less."]}, "run_times": {"relaxation_and_ground_state": ["The learned potential PET-MAD, first guess at the structure, which DFT may not use (10 atoms): 13 s on 4 vCPUs (AMD EPYC).", "r²SCAN+rVV10 single point, 4 runs (10 atoms): from 4 s (48 k-points, light settings) to 23 s (48 k-points, spin-polarised, light settings) on 4 vCPUs, summing to 41 s.", "r²SCAN+rVV10 relaxation, 2 runs (10 atoms): 27 s (180 k-points, 2 steps) and 46 s (100 k-points, 11 steps) on 4 vCPUs (Intel Xeon 6975P-C).", "r²SCAN+rVV10 single point with band energies, 4 runs (10 atoms, 108 k-points): from 10 s (bands at 29 k-points) to 31 s (bands at 145 k-points) on 4 vCPUs, summing to 65 s.", "r²SCAN+rVV10+SOC single point with band energies (10 atoms, 48 k-points, bands at 13 k-points): 28 s on 4 vCPUs (Intel Xeon 6975P-C).", "r²SCAN+rVV10+SOC single point with band energies (10 atoms, 48 k-points, with a search for the band edges over many further k-points): 4 s on one H100 GPU.", "Together these used 15 vCPU-minutes and 4 s of an H100."]}}